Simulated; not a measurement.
{"formula": "Co4Ni7Pt", "space_group": "P-1", "property": "Bader charges", "method": {"name": "r²SCAN, with Bader's analysis of the density", "program": "our DFT code", "known_error": "In our tests on over 100 crystals, our DFT code's and VASP's mean charges of an element differed by 0.01 e in the median, and by about 0.3 e at most, in perchlorates, where our DFT code's match a calculation with all the electrons."}, "notes": ["Sites are numbered by element in the order of the structure's list, and are given only where an element's atoms differ by 0.05 e or more.", "A Bader charge is not an oxidation state: in a salt it's usually smaller, and in an alloy it also counts how the atoms share the space.", "Our own script averages the atoms' charges, and gives any maximum of the density on a bond between two like atoms of a non-metal or metalloid to those atoms.", "Electrons between the atoms, as in an electride, count as an atom's unless the density has a maximum there.", "The values leave out spin–orbit coupling.", "The remaining notes are on the crystal's structure and ground state.", "r²SCAN puts the magnetic metals Cr, Fe and Co too low in energy beside many of their compounds, so one that has been made can seem unstable, most of all where that element is among its competing phases.", "r²SCAN can give a metal moments that are too large, or that the real one lacks, and can choose the wrong order."], "structure": {"cell": {"a": 4.284, "b": 5.062, "c": 6.554, "alpha": 78.9, "beta": 72.56, "gamma": 89.89}, "sites": [["Co", "2i", 0.0028, 0.6683, 0.3423], ["Co", "2i", 0.5002, 0.0841, 0.6624], ["Ni", "1a", 0, 0, 0], ["Ni", "2i", 0.0003, 0.8396, 0.6622], ["Ni", "2i", 0.4963, 0.4145, 0.3391], ["Ni", "2i", 0.4982, 0.76, 1], ["Pt", "1c", 0, 0.5, 0]], "relaxed_in": "r²SCAN", "starting_structure": "a calculated one from the Alexandria database"}, "values": {"mean_charges_e": {"Co": 0.19, "Ni": 0.0, "Pt": -0.74}, "charges_of_unlike_sites_e": {"Ni1": 0.03, "Ni2": -0.05, "Ni3": -0.03, "Ni4": 0.05}, "mean_basin_volumes_Å3": {"Co": 10.5, "Ni": 10.6, "Pt": 16.3}}, "ground_state": {"method": "r²SCAN", "program": "our DFT code", "energy_above_hull_meV_per_atom": 23, "magnetic_order": "ferromagnetic"}, "run_times": {"this_property": ["Our DFT code, r²SCAN single point with Bader charges (12 atoms, 700 k-points, spin-polarised): 2.9 min on 16 vCPUs (AMD EPYC)."]}}